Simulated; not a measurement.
{"formula": "NaSc2PaO6", "space_group": "R3", "property": "band gap", "method": {"name": "HSE06, without phonons or spin–orbit coupling, but for the values that name the coupling", "program": "dft", "known_error": "In our three tests on gaps that end in an empty f level, HSE06 without spin–orbit coupling lay 0 to 1.1 eV above the measured optical gap."}, "notes": ["The change that spin–orbit coupling makes to the gap is from HSE06 made self-consistent with it.", "Coordinates of k are in the reciprocal axes of the conventional cell.", "The remaining notes are on the crystal's structure and ground state.", "Few compounds of Pa have been made, so a missing competing phase is likelier than usual."], "structure": {"cell": {"a": 5.597, "c": 14.454}, "sites": [["Na", "3a", 0, 0, 0], ["Sc", "3a", 0, 0, 0.222], ["Sc", "3a", 0, 0, 0.7277], ["Pa", "3a", 0, 0, 0.514], ["O", "9b", 0.0395, 0.3428, 0.7958], ["O", "9b", 0.0887, 0.7262, 0.2867]], "relaxed_in": "r²SCAN", "starting_structure": "a calculated one from the Alexandria database"}, "values": {"band_gap_eV": 5.21, "gap_type": "direct", "valence_top_at": "zone-boundary point k = (0.5, 0, 0.5)", "conduction_bottom_at": "zone-boundary point k = (0.5, 0, 0.5)", "least_direct_gap_eV": 5.21, "band_gap_with_spin_orbit_eV": 5.01, "gap_type_with_spin_orbit": "indirect, but nearly direct", "least_direct_gap_with_spin_orbit_eV": 5.02}, "ground_state": {"method": "r²SCAN", "program": "dft", "energy_above_hull_meV_per_atom": 89, "band_gap_eV": 3.72, "band_gap_with_spin_orbit_eV": 3.49, "magnetic_order": "none"}, "notes_on_the_results": {"notes": ["The conduction bands are as low at a point near k = (0.36, 0.11, 0.67), to within 0.01 eV."]}, "run_times": {"this_property": ["HSE06 single point with band energies, 2 runs (10 atoms): 23 s (3×3×3 k-mesh, bands at 4 k-points) and 38 s (50 k-points, bands at 3 k-points) on 16 vCPUs (Intel Xeon).", "HSE06+SOC single point with band energies (10 atoms, 3×3×3 k-mesh, bands at 4 k-points): 2.0 min on 16 vCPUs (Intel Xeon).", "Together these used 48 vCPU-minutes."]}}